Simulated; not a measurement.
{"series": "Guests on Ge's site in GeSi (F-43m)", "what_changes": "the guest", "about": "These values are gathered from the members' own records, and the series may have further members that aren't given here. A pair of members is compared in the methods that have both. The methods disagree on it if two put it in opposite orders, each by more than any stated margin, and it's otherwise too close to tell if one is within that margin. Signs are counted likewise. A percentage is null where the mean size is within the margin. Agreement between methods doesn't show that they're right.", "quantities": [{"quantity": "the donor level, at which it stops being positive, in eV below the conduction-band bottom", "methods_and_checks": ["Each member is one guest atom in a supercell at one k-point, corrected for the cell's size, and usually by a larger cell in r²SCAN, which in narrow gaps has four. With VASP its structures were searched for in PBEsol and relaxed in r²SCAN, with rVV10 where that is named. The hybrids HSE06 and DD-RSH-CAM, in our DFT code, start mainly from those and from each other's, and r²SCAN's levels are set against HSE06's band edges, so the three aren't independent. Spin–orbit coupling is left out. Where an element has several sites, members may be on different ones. A value that isn't settled is left out, and the members' own records have further doubts. On 104 measured levels r²SCAN was 14% of the gap off on average, which passed our mark. It missed on 3d metals on a site and in Ge. On 105 measured levels HSE06 was 13% of the gap off on average, which passed our mark. It missed on 3d metals on a site, on interstitials and in Ge. On 98 measured levels DD-RSH-CAM was 16% of the gap off on average, which passed our mark. It missed on 3d metals on a site, on interstitials, in Ge, on single acceptors, on interstitial hydrogen and on 3d metals. The tests of the method as it's run here weren't blind: the calculation, and our rules for which values count, were refined after results on those cases had been seen, though nothing was fitted to them. In earlier blind tests against measurement, all three passed our mark on hydrogen and missed it on single donors, and r²SCAN passed it on 3d metals and missed it on single acceptors. A level in the gap is never negative, so the tally of signs says nothing here."], "members": [{"member": "H", "r²SCAN": 0.98, "HSE06": 1.01, "DD-RSH-CAM": 0.96}, {"member": "Li", "note": "A spread carrier makes it less sure in HSE06. None is counted, though there may be one, in r²SCAN and DD-RSH-CAM."}, {"member": "Be", "note": "None is counted, though there may be one, in each method."}, {"member": "B", "note": "None was found in each method."}, {"member": "C", "note": "None was found in each method."}, {"member": "N", "note": "None was found in r²SCAN.", "HSE06": 1.02, "DD-RSH-CAM": 1.0}, {"member": "O", "note": "None is counted, though there may be one, in each method."}, {"member": "F", "r²SCAN": 0.91, "HSE06": 0.91, "DD-RSH-CAM": 0.87}, {"member": "Na", "r²SCAN": 0.82, "HSE06": 0.85, "DD-RSH-CAM": 0.82}, {"member": "Mg", "note": "None was found in each method."}, {"member": "Al", "note": "None was found in each method."}, {"member": "P", "note": "A hydrogen-like model gives it in HSE06. A spread carrier makes it less sure in DD-RSH-CAM. It has no larger supercell.", "r²SCAN": 0.06, "HSE06": 0.02, "DD-RSH-CAM": 0.03}, {"member": "S", "r²SCAN": 0.35, "HSE06": 0.34, "DD-RSH-CAM": 0.37}, {"member": "K", "note": "None is counted, though there may be one, in DD-RSH-CAM.", "r²SCAN": 1.03, "HSE06": 1.09}, {"member": "Ca", "r²SCAN": 0.88, "HSE06": 0.91, "DD-RSH-CAM": 0.89}, {"member": "Sc", "note": "None was found in HSE06 and DD-RSH-CAM. None is counted, though there may be one, in r²SCAN. It was also given starting structures that our other runs suggested, which other members may have lacked."}, {"member": "V", "note": "None was found in DD-RSH-CAM. None is counted, though there may be one, in r²SCAN. It isn't settled in HSE06."}, {"member": "Cr", "note": "None was found in each method."}, {"member": "Mn", "note": "None was found in HSE06 and DD-RSH-CAM.", "r²SCAN": 1.05}, {"member": "Fe", "note": "None is counted, though there may be one, in each method."}, {"member": "Co", "note": "None was found in HSE06 and DD-RSH-CAM.", "r²SCAN": 1.03}, {"member": "Ni", "note": "None is counted, though there may be one, in each method."}, {"member": "Cu", "note": "None is counted, though there may be one, in r²SCAN and HSE06.", "DD-RSH-CAM": 0.91}, {"member": "Zn", "note": "None was found in each method."}, {"member": "Ga", "note": "None was found in each method."}, {"member": "Se", "r²SCAN": 0.33}, {"member": "Br", "r²SCAN": 0.39, "HSE06": 0.36}, {"member": "Sr", "note": "None is counted, though there may be one, in each method."}, {"member": "Y", "note": "It isn't settled in r²SCAN.", "HSE06": 0.92, "DD-RSH-CAM": 0.84}, {"member": "Zr", "note": "None was found in each method."}, {"member": "Nb", "r²SCAN": 0.88, "HSE06": 0.95, "DD-RSH-CAM": 0.83}, {"member": "Ru", "note": "None is counted, though there may be one, in each method."}, {"member": "Rh", "r²SCAN": 0.73, "HSE06": 0.78, "DD-RSH-CAM": 0.7}, {"member": "Pd", "r²SCAN": 0.89, "HSE06": 0.96, "DD-RSH-CAM": 0.88}, {"member": "Ag", "note": "None is counted, though there may be one, in r²SCAN.", "HSE06": 0.92, "DD-RSH-CAM": 0.81}, {"member": "Cd", "note": "None was found in each method."}, {"member": "In", "note": "None was found in r²SCAN. None is counted, though there may be one, in HSE06 and DD-RSH-CAM."}, {"member": "Sn", "note": "None was found in each method."}, {"member": "Sb", "note": "A hydrogen-like model gives it in each method.", "r²SCAN": 0.02, "HSE06": 0.02, "DD-RSH-CAM": 0.02}, {"member": "I", "r²SCAN": 0.19, "HSE06": 0.2}, {"member": "Ba", "note": "None is counted, though there may be one, in each method."}, {"member": "La", "r²SCAN": 0.78, "HSE06": 0.79, "DD-RSH-CAM": 0.72}, {"member": "Ce", "r²SCAN": 0.69, "HSE06": 0.74, "DD-RSH-CAM": 0.69}, {"member": "Gd", "note": "Its 4f electrons are held in the core.", "r²SCAN": 0.82, "HSE06": 0.84, "DD-RSH-CAM": 0.77}, {"member": "Er", "note": "Its 4f electrons are held in the core.", "r²SCAN": 0.87, "HSE06": 0.93, "DD-RSH-CAM": 0.88}, {"member": "Hf", "note": "None was found in each method. It was also given starting structures that our other runs suggested, which other members may have lacked."}, {"member": "Ta", "r²SCAN": 1.0, "HSE06": 1.04, "DD-RSH-CAM": 0.89}, {"member": "W", "note": "None was found in HSE06 and DD-RSH-CAM. None is counted, though there may be one, in r²SCAN."}, {"member": "Re", "note": "None was found in each method."}, {"member": "Ir", "r²SCAN": 0.74, "HSE06": 0.79, "DD-RSH-CAM": 0.7}, {"member": "Pt", "r²SCAN": 0.88, "HSE06": 0.98, "DD-RSH-CAM": 0.89}, {"member": "Au", "note": "None is counted, though there may be one, in r²SCAN.", "HSE06": 0.93, "DD-RSH-CAM": 0.82}, {"member": "Pb", "note": "None was found in each method."}, {"member": "Bi", "note": "A hydrogen-like model gives it in r²SCAN and HSE06. A spread carrier makes it less sure in DD-RSH-CAM.", "r²SCAN": 0.02, "HSE06": 0.02, "DD-RSH-CAM": 0.04}]}, {"quantity": "the acceptor level, at which it turns negative, in eV above the valence-band top", "methods_and_checks": ["Each member is one guest atom in a supercell at one k-point, corrected for the cell's size, and usually by a larger cell in r²SCAN, which in narrow gaps has four. With VASP its structures were searched for in PBEsol and relaxed in r²SCAN, with rVV10 where that is named. The hybrids HSE06 and DD-RSH-CAM, in our DFT code, start mainly from those and from each other's, and r²SCAN's levels are set against HSE06's band edges, so the three aren't independent. Spin–orbit coupling is left out. Where an element has several sites, members may be on different ones. A value that isn't settled is left out, and the members' own records have further doubts. On 104 measured levels r²SCAN was 14% of the gap off on average, which passed our mark. It missed on 3d metals on a site and in Ge. On 105 measured levels HSE06 was 13% of the gap off on average, which passed our mark. It missed on 3d metals on a site, on interstitials and in Ge. On 98 measured levels DD-RSH-CAM was 16% of the gap off on average, which passed our mark. It missed on 3d metals on a site, on interstitials, in Ge, on single acceptors, on interstitial hydrogen and on 3d metals. The tests of the method as it's run here weren't blind: the calculation, and our rules for which values count, were refined after results on those cases had been seen, though nothing was fitted to them. In earlier blind tests against measurement, all three passed our mark on hydrogen and missed it on single donors, and r²SCAN passed it on 3d metals and missed it on single acceptors. A level in the gap is never negative, so the tally of signs says nothing here."], "members": [{"member": "H", "r²SCAN": 0.46, "HSE06": 0.39, "DD-RSH-CAM": 0.29}, {"member": "Li", "note": "A spread carrier makes it less sure in HSE06 and DD-RSH-CAM. It isn't settled in r²SCAN.", "HSE06": 0.49, "DD-RSH-CAM": 0.41}, {"member": "Be", "note": "A hydrogen-like model gives it in r²SCAN. It isn't settled in HSE06 and DD-RSH-CAM.", "r²SCAN": 0.03}, {"member": "B", "note": "A hydrogen-like model gives it in each method.", "r²SCAN": 0.03, "HSE06": 0.03, "DD-RSH-CAM": 0.03}, {"member": "C", "note": "None was found in each method."}, {"member": "N", "r²SCAN": 0.83, "HSE06": 0.8, "DD-RSH-CAM": 0.65}, {"member": "O", "r²SCAN": 0.61, "HSE06": 0.57, "DD-RSH-CAM": 0.5}, {"member": "F", "r²SCAN": 0.59, "HSE06": 0.54, "DD-RSH-CAM": 0.41}, {"member": "Na", "HSE06": 0.55, "DD-RSH-CAM": 0.46}, {"member": "Mg", "r²SCAN": 0.42, "HSE06": 0.45, "DD-RSH-CAM": 0.47}, {"member": "Al", "note": "A hydrogen-like model gives it in r²SCAN and DD-RSH-CAM. A spread carrier makes it less sure in HSE06.", "r²SCAN": 0.03, "DD-RSH-CAM": 0.03}, {"member": "P", "note": "None is counted, though there may be one, in each method. It has no larger supercell."}, {"member": "S", "note": "None was found in each method."}, {"member": "K", "r²SCAN": 0.74, "HSE06": 0.7, "DD-RSH-CAM": 0.65}, {"member": "Ca", "r²SCAN": 0.4, "HSE06": 0.35, "DD-RSH-CAM": 0.35}, {"member": "Sc", "note": "It was also given starting structures that our other runs suggested, which other members may have lacked.", "r²SCAN": 0.33, "HSE06": 0.22}, {"member": "V", "note": "A spread carrier makes it less sure in DD-RSH-CAM. It isn't settled in HSE06.", "DD-RSH-CAM": 0.24}, {"member": "Cr", "r²SCAN": 0.77, "HSE06": 0.65, "DD-RSH-CAM": 0.61}, {"member": "Mn", "r²SCAN": 0.57, "HSE06": 0.46, "DD-RSH-CAM": 0.44}, {"member": "Fe", "note": "A spread carrier makes it less sure in DD-RSH-CAM."}, {"member": "Co"}, {"member": "Ni", "HSE06": 0.4, "DD-RSH-CAM": 0.2}, {"member": "Cu", "note": "It is probably shallower than is given in r²SCAN. A spread carrier makes it less sure in HSE06.", "r²SCAN": 0.16, "HSE06": 0.28, "DD-RSH-CAM": 0.33}, {"member": "Zn", "note": "It is probably shallower than is given in r²SCAN. A spread carrier makes it less sure in HSE06 and DD-RSH-CAM.", "HSE06": 0.27, "DD-RSH-CAM": 0.33}, {"member": "Ga", "note": "A hydrogen-like model gives it in r²SCAN. A spread carrier makes it less sure in HSE06 and DD-RSH-CAM.", "r²SCAN": 0.03}, {"member": "As", "note": "None is counted, though there may be one, in each method. It has no larger supercell."}, {"member": "Se", "note": "None is counted, though there may be one, in each method."}, {"member": "Br", "note": "None was found in r²SCAN.", "HSE06": 1.07, "DD-RSH-CAM": 0.91}, {"member": "Sr", "r²SCAN": 0.46, "HSE06": 0.44, "DD-RSH-CAM": 0.42}, {"member": "Y", "HSE06": 0.23, "DD-RSH-CAM": 0.22}, {"member": "Zr", "note": "None was found in each method."}, {"member": "Nb", "r²SCAN": 0.38, "HSE06": 0.37, "DD-RSH-CAM": 0.33}, {"member": "Ru", "r²SCAN": 0.95, "HSE06": 0.91, "DD-RSH-CAM": 0.89}, {"member": "Rh", "r²SCAN": 0.78, "HSE06": 0.7, "DD-RSH-CAM": 0.67}, {"member": "Pd", "r²SCAN": 0.7, "HSE06": 0.65, "DD-RSH-CAM": 0.65}, {"member": "Ag", "r²SCAN": 0.59, "HSE06": 0.52, "DD-RSH-CAM": 0.54}, {"member": "Cd", "r²SCAN": 0.41, "HSE06": 0.54}, {"member": "In", "note": "A spread carrier makes it less sure in HSE06 and DD-RSH-CAM.", "r²SCAN": 0.14, "HSE06": 0.19, "DD-RSH-CAM": 0.24}, {"member": "Sn", "note": "None was found in each method."}, {"member": "Sb", "note": "None is counted, though there may be one, in each method."}, {"member": "I", "r²SCAN": 1.05, "HSE06": 1.02, "DD-RSH-CAM": 0.95}, {"member": "Ba", "r²SCAN": 0.54, "HSE06": 0.5, "DD-RSH-CAM": 0.46}, {"member": "La", "r²SCAN": 0.48, "HSE06": 0.42, "DD-RSH-CAM": 0.4}, {"member": "Ce", "r²SCAN": 0.44, "HSE06": 0.39, "DD-RSH-CAM": 0.36}, {"member": "Gd", "note": "Its 4f electrons are held in the core.", "r²SCAN": 0.39, "DD-RSH-CAM": 0.29}, {"member": "Er", "note": "Its 4f electrons are held in the core.", "r²SCAN": 0.33, "HSE06": 0.25, "DD-RSH-CAM": 0.23}, {"member": "Hf", "note": "None was found in HSE06. It was also given starting structures that our other runs suggested, which other members may have lacked.", "r²SCAN": 1.07, "DD-RSH-CAM": 1.0}, {"member": "Ta", "r²SCAN": 0.55, "HSE06": 0.55, "DD-RSH-CAM": 0.5}, {"member": "W", "r²SCAN": 0.78, "HSE06": 0.8, "DD-RSH-CAM": 0.78}, {"member": "Re", "note": "A hydrogen-like model gives it in r²SCAN.", "r²SCAN": 0.03, "HSE06": 0.1, "DD-RSH-CAM": 0.08}, {"member": "Ir", "r²SCAN": 0.79, "HSE06": 0.71, "DD-RSH-CAM": 0.69}, {"member": "Pt", "r²SCAN": 0.69, "HSE06": 0.65, "DD-RSH-CAM": 0.66}, {"member": "Au", "r²SCAN": 0.57, "HSE06": 0.48, "DD-RSH-CAM": 0.5}, {"member": "Pb", "note": "None was found in each method."}, {"member": "Bi", "note": "None was found in each method."}]}, {"quantity": "formation energy from the elements at 0 K, with the Fermi level in mid-gap, in eV", "methods_and_checks": ["The guest comes from its element at 0 K, and any atom that it replaces returns to its own, so no compound limits their chemical potentials. The Fermi level is in the middle of HSE06's gap, and each method has its own lowest charge there. The elements have r²SCAN's structures and magnetic orders in each method, but for weak moments and moves worth under 0.05 eV, and any change that r²SCAN found in a larger supercell is added in each. Unless it's noted otherwise, the r²SCAN and rev-vdW-DF2 values are VASP's, shifted by our DFT code's difference from it on single points in r²SCAN. The HSE06 value comes from the same code and supercells as its levels, with no dispersion forces. The rev-vdW-DF2 value comes from single points in VASP on r²SCAN's structures and spins, at each charge within 0.5 eV of the lowest in r²SCAN. HSE06's and rev-vdW-DF2's formation energies haven't been checked against measurements."], "members": [{"member": "H", "r²SCAN": 3.25, "HSE06": 3.38, "rev-vdW-DF2": 2.49}, {"member": "Li", "r²SCAN": 2.97, "HSE06": 3.11, "rev-vdW-DF2": 1.94}, {"member": "Be", "r²SCAN": 1.4, "HSE06": 1.38, "rev-vdW-DF2": 0.95}, {"member": "B", "r²SCAN": 0.46}, {"member": "C", "r²SCAN": 1.75, "HSE06": 1.83, "rev-vdW-DF2": 1.27}, {"member": "N", "note": "The charge in mid-gap is 0 in r²SCAN, 0 in HSE06, −1 in rev-vdW-DF2.", "r²SCAN": 1.69, "HSE06": 1.97, "rev-vdW-DF2": 1.2}, {"member": "O", "note": "The charge in mid-gap is 0 in r²SCAN, 0 in HSE06, −1 in rev-vdW-DF2.", "HSE06": -0.16, "rev-vdW-DF2": -1.07}, {"member": "F", "note": "The charge in mid-gap is 0 in r²SCAN, −1 in HSE06, −1 in rev-vdW-DF2.", "r²SCAN": -0.22, "HSE06": 0.13, "rev-vdW-DF2": -0.8}, {"member": "Na", "note": "The charge in mid-gap is 0 in r²SCAN, 0 in HSE06, −1 in rev-vdW-DF2.", "r²SCAN": 3.97, "HSE06": 4.31, "rev-vdW-DF2": 3.36}, {"member": "Mg", "r²SCAN": 2.42, "HSE06": 2.58}, {"member": "Al", "HSE06": 0.49, "rev-vdW-DF2": 0.4}, {"member": "P", "note": "It has no larger supercell."}, {"member": "S", "r²SCAN": 1.62, "HSE06": 1.73, "rev-vdW-DF2": 1.38}, {"member": "K", "r²SCAN": 4.56, "HSE06": 4.93, "rev-vdW-DF2": 3.87}, {"member": "Ca", "r²SCAN": 2.84, "HSE06": 3.08, "rev-vdW-DF2": 2.23}, {"member": "Sc", "note": "HSE06's value rests on elemental Sc, and a hybrid is poorly suited to a metal with partly filled d bands. It was also given starting structures that our other runs suggested, which other members may have lacked.", "r²SCAN": 1.95, "HSE06": 1.96, "rev-vdW-DF2": 1.95}, {"member": "V", "r²SCAN": 2.1, "rev-vdW-DF2": 2.38}, {"member": "Cr", "note": "HSE06's value rests on elemental Cr, and a hybrid is poorly suited to a magnetic metal.", "r²SCAN": 2.27, "HSE06": 2.44, "rev-vdW-DF2": 2.3}, {"member": "Mn", "note": "The charge in mid-gap is 0 in r²SCAN, −1 in HSE06, 0 in rev-vdW-DF2. HSE06's value rests on elemental Mn, and a hybrid is poorly suited to a magnetic metal.", "r²SCAN": 1.8, "HSE06": 1.66, "rev-vdW-DF2": 1.91}, {"member": "Fe", "note": "HSE06's value rests on elemental Fe, and a hybrid is poorly suited to a magnetic metal.", "r²SCAN": 2.37, "HSE06": 2.21, "rev-vdW-DF2": 1.61}, {"member": "Co", "note": "The charge in mid-gap is −1 in r²SCAN, −1 in HSE06, 0 in rev-vdW-DF2. HSE06's value rests on elemental Co, and a hybrid is poorly suited to a magnetic metal.", "r²SCAN": 1.69, "HSE06": 1.68, "rev-vdW-DF2": 1.27}, {"member": "Ni", "note": "HSE06's value rests on elemental Ni, and a hybrid is poorly suited to a magnetic metal.", "r²SCAN": 1.45, "HSE06": 1.66, "rev-vdW-DF2": 1.02}, {"member": "Cu", "r²SCAN": 1.95, "HSE06": 2.28, "rev-vdW-DF2": 1.52}, {"member": "Zn", "note": "The charge in mid-gap is −2 in r²SCAN, −1 in HSE06, −2 in rev-vdW-DF2.", "r²SCAN": 1.51, "HSE06": 1.66, "rev-vdW-DF2": 1.32}, {"member": "Ga", "HSE06": 0.26, "rev-vdW-DF2": 0.2}, {"member": "As", "note": "It has no larger supercell.", "r²SCAN": 0.33, "rev-vdW-DF2": 0.35}, {"member": "Se", "r²SCAN": 1.59, "HSE06": 1.65, "rev-vdW-DF2": 1.48}, {"member": "Br", "r²SCAN": 3.34, "HSE06": 3.48, "rev-vdW-DF2": 3.01}, {"member": "Sr", "r²SCAN": 3.2, "HSE06": 3.41, "rev-vdW-DF2": 2.58}, {"member": "Y", "note": "HSE06's value rests on elemental Y, and a hybrid is poorly suited to a metal with partly filled d bands.", "r²SCAN": 2.13, "HSE06": 2.13, "rev-vdW-DF2": 1.71}, {"member": "Zr", "note": "HSE06's value rests on elemental Zr, and a hybrid is poorly suited to a metal with partly filled d bands.", "r²SCAN": 2.16, "HSE06": 2.29, "rev-vdW-DF2": 2.07}, {"member": "Nb", "note": "HSE06's value rests on elemental Nb, and a hybrid is poorly suited to a metal with partly filled d bands.", "r²SCAN": 2.86, "HSE06": 2.94, "rev-vdW-DF2": 3.09}, {"member": "Ru", "note": "HSE06's value rests on elemental Ru, and a hybrid is poorly suited to a metal with partly filled d bands.", "r²SCAN": 0.74, "HSE06": 0.72, "rev-vdW-DF2": 0.78}, {"member": "Rh", "note": "HSE06's value rests on elemental Rh, and a hybrid is poorly suited to a metal with partly filled d bands.", "r²SCAN": 0.39, "rev-vdW-DF2": 0.36}, {"member": "Pd", "note": "HSE06's value rests on elemental Pd, and a hybrid is poorly suited to a metal with partly filled d bands.", "r²SCAN": 0.99, "HSE06": 0.99, "rev-vdW-DF2": 0.75}, {"member": "Ag", "note": "The charge in mid-gap is 0 in r²SCAN, −1 in HSE06, 0 in rev-vdW-DF2.", "r²SCAN": 2.57, "HSE06": 2.85, "rev-vdW-DF2": 2.26}, {"member": "Cd", "r²SCAN": 2.27, "HSE06": 2.47, "rev-vdW-DF2": 2.15}, {"member": "In", "r²SCAN": 1.08, "HSE06": 1.16, "rev-vdW-DF2": 1.23}, {"member": "Sn", "r²SCAN": 0.56, "HSE06": 0.55, "rev-vdW-DF2": 0.61}, {"member": "Sb", "r²SCAN": 0.82, "HSE06": 0.78, "rev-vdW-DF2": 0.98}, {"member": "I", "r²SCAN": 4.08, "HSE06": 4.14, "rev-vdW-DF2": 3.72}, {"member": "Ba", "r²SCAN": 3.4, "HSE06": 3.54, "rev-vdW-DF2": 2.74}, {"member": "La", "note": "HSE06's value rests on elemental La, and a hybrid is poorly suited to a metal with partly filled d bands.", "r²SCAN": 2.35, "HSE06": 2.37, "rev-vdW-DF2": 1.94}, {"member": "Ce", "note": "HSE06's value rests on elemental Ce, and a hybrid is poorly suited to a metal with partly filled d bands.", "r²SCAN": 2.33, "HSE06": 1.58, "rev-vdW-DF2": 2.24}, {"member": "Gd", "note": "The 4f electrons of Gd are held in the core, in the metal too, which may move all these values alike by some tenths of an eV. Its 4f electrons are held in the core.", "HSE06": 2.25, "rev-vdW-DF2": 1.85}, {"member": "Er", "note": "The 4f electrons of Er are held in the core, in the metal too, which may move all these values alike by some tenths of an eV. Its 4f electrons are held in the core.", "r²SCAN": 2.2, "rev-vdW-DF2": 1.83}, {"member": "Hf", "note": "HSE06's value rests on elemental Hf, and a hybrid is poorly suited to a metal with partly filled d bands. It was also given starting structures that our other runs suggested, which other members may have lacked.", "r²SCAN": 2.36, "HSE06": 2.48, "rev-vdW-DF2": 2.47}, {"member": "Ta", "note": "The charge in mid-gap is 0 in r²SCAN, −1 in HSE06, 0 in rev-vdW-DF2. HSE06's value rests on elemental Ta, and a hybrid is poorly suited to a metal with partly filled d bands.", "r²SCAN": 3.31, "HSE06": 3.43, "rev-vdW-DF2": 3.44}, {"member": "W", "note": "HSE06's value rests on elemental W, and a hybrid is poorly suited to a metal with partly filled d bands.", "r²SCAN": 3.41, "HSE06": 3.65, "rev-vdW-DF2": 3.55}, {"member": "Re", "note": "HSE06's value rests on elemental Re, and a hybrid is poorly suited to a metal with partly filled d bands.", "r²SCAN": 2.25, "HSE06": 2.44, "rev-vdW-DF2": 2.23}, {"member": "Ir", "note": "HSE06's value rests on elemental Ir, and a hybrid is poorly suited to a metal with partly filled d bands.", "r²SCAN": 0.27, "HSE06": 0.39}, {"member": "Pt", "note": "HSE06's value rests on elemental Pt, and a hybrid is poorly suited to a metal with partly filled d bands.", "HSE06": 0.23, "rev-vdW-DF2": 0.05}, {"member": "Au", "note": "The charge in mid-gap is 0 in r²SCAN, −1 in HSE06, −1 in rev-vdW-DF2.", "r²SCAN": 1.45, "HSE06": 1.73, "rev-vdW-DF2": 1.28}, {"member": "Pb", "r²SCAN": 1.28, "HSE06": 1.31, "rev-vdW-DF2": 1.51}, {"member": "Bi", "r²SCAN": 1.54, "HSE06": 1.5, "rev-vdW-DF2": 1.64}]}, {"quantity": "its charge with the Fermi level in mid-gap", "methods_and_checks": ["Each member is one guest atom in a supercell at one k-point, corrected for the cell's size, and usually by a larger cell in r²SCAN, which in narrow gaps has four. With VASP its structures were searched for in PBEsol and relaxed in r²SCAN, with rVV10 where that is named. The hybrids HSE06 and DD-RSH-CAM, in our DFT code, start mainly from those and from each other's, and r²SCAN's levels are set against HSE06's band edges, so the three aren't independent. Spin–orbit coupling is left out. Where an element has several sites, members may be on different ones. A value that isn't settled is left out, and the members' own records have further doubts. On 104 measured levels r²SCAN was 14% of the gap off on average, which passed our mark. It missed on 3d metals on a site and in Ge. On 105 measured levels HSE06 was 13% of the gap off on average, which passed our mark. It missed on 3d metals on a site, on interstitials and in Ge. On 98 measured levels DD-RSH-CAM was 16% of the gap off on average, which passed our mark. It missed on 3d metals on a site, on interstitials, in Ge, on single acceptors, on interstitial hydrogen and on 3d metals. The tests of the method as it's run here weren't blind: the calculation, and our rules for which values count, were refined after results on those cases had been seen, though nothing was fitted to them. In earlier blind tests against measurement, all three passed our mark on hydrogen and missed it on single donors, and r²SCAN passed it on 3d metals and missed it on single acceptors. In the tallies, a charge of 0 or two equal charges count as too close to tell."], "members": [{"member": "H", "r²SCAN": -1.0, "HSE06": -1.0, "DD-RSH-CAM": -1.0}, {"member": "Li", "r²SCAN": -1.0, "HSE06": -1.0, "DD-RSH-CAM": -1.0}, {"member": "Be", "r²SCAN": -2.0, "HSE06": -2.0, "DD-RSH-CAM": -2.0}, {"member": "B", "r²SCAN": -1.0, "HSE06": -1.0, "DD-RSH-CAM": -1.0}, {"member": "C", "r²SCAN": 0.0, "HSE06": 0.0, "DD-RSH-CAM": 0.0}, {"member": "N", "r²SCAN": 0.0, "HSE06": 0.0, "DD-RSH-CAM": 0.0}, {"member": "O", "r²SCAN": 0.0, "HSE06": 0.0, "DD-RSH-CAM": -1.0}, {"member": "F", "r²SCAN": 0.0, "HSE06": -1.0, "DD-RSH-CAM": -1.0}, {"member": "Na", "r²SCAN": 0.0, "HSE06": 0.0, "DD-RSH-CAM": -1.0}, {"member": "Mg", "r²SCAN": -1.0, "HSE06": -1.0, "DD-RSH-CAM": -1.0}, {"member": "Al", "r²SCAN": -1.0, "HSE06": -1.0, "DD-RSH-CAM": -1.0}, {"member": "P", "note": "It has no larger supercell.", "r²SCAN": 1.0, "HSE06": 1.0, "DD-RSH-CAM": 1.0}, {"member": "S", "r²SCAN": 1.0, "HSE06": 1.0, "DD-RSH-CAM": 1.0}, {"member": "K", "r²SCAN": 0.0, "HSE06": 0.0, "DD-RSH-CAM": 0.0}, {"member": "Ca", "r²SCAN": -1.0, "HSE06": -1.0, "DD-RSH-CAM": -1.0}, {"member": "Sc", "note": "It was also given starting structures that our other runs suggested, which other members may have lacked.", "r²SCAN": -1.0, "HSE06": -1.0, "DD-RSH-CAM": -1.0}, {"member": "V", "r²SCAN": -1.0, "DD-RSH-CAM": -1.0}, {"member": "Cr", "r²SCAN": 0.0, "HSE06": 0.0, "DD-RSH-CAM": 0.0}, {"member": "Mn", "r²SCAN": 0.0, "HSE06": -1.0, "DD-RSH-CAM": -1.0}, {"member": "Fe", "r²SCAN": 0.0, "HSE06": 0.0, "DD-RSH-CAM": 0.0}, {"member": "Co", "r²SCAN": -1.0, "HSE06": -1.0, "DD-RSH-CAM": -1.0}, {"member": "Ni", "r²SCAN": -1.0, "HSE06": -1.0, "DD-RSH-CAM": -1.0}, {"member": "Cu", "r²SCAN": -1.0, "HSE06": -1.0, "DD-RSH-CAM": -1.0}, {"member": "Zn", "r²SCAN": -2.0, "HSE06": -1.0, "DD-RSH-CAM": -1.0}, {"member": "Ga", "r²SCAN": -1.0, "HSE06": -1.0, "DD-RSH-CAM": -1.0}, {"member": "As", "note": "It has no larger supercell.", "r²SCAN": 1.0}, {"member": "Se", "r²SCAN": 1.0, "HSE06": 1.0, "DD-RSH-CAM": 1.0}, {"member": "Br", "r²SCAN": 1.0, "HSE06": 1.0, "DD-RSH-CAM": 1.0}, {"member": "Sr", "r²SCAN": -1.0, "HSE06": -1.0, "DD-RSH-CAM": -1.0}, {"member": "Y", "r²SCAN": -1.0, "HSE06": -1.0, "DD-RSH-CAM": -1.0}, {"member": "Zr", "r²SCAN": 0.0, "HSE06": 0.0, "DD-RSH-CAM": 0.0}, {"member": "Nb", "r²SCAN": -1.0, "HSE06": -1.0, "DD-RSH-CAM": -1.0}, {"member": "Ru", "r²SCAN": 0.0, "HSE06": 0.0, "DD-RSH-CAM": 0.0}, {"member": "Rh", "r²SCAN": 0.0, "HSE06": 0.0, "DD-RSH-CAM": 0.0}, {"member": "Pd", "r²SCAN": 0.0, "HSE06": 0.0, "DD-RSH-CAM": 0.0}, {"member": "Ag", "r²SCAN": 0.0, "HSE06": -1.0, "DD-RSH-CAM": 0.0}, {"member": "Cd", "r²SCAN": -1.0, "HSE06": -1.0, "DD-RSH-CAM": 0.0}, {"member": "In", "r²SCAN": -1.0, "HSE06": -1.0, "DD-RSH-CAM": -1.0}, {"member": "Sn", "r²SCAN": 0.0, "HSE06": 0.0, "DD-RSH-CAM": 0.0}, {"member": "Sb", "r²SCAN": 1.0, "HSE06": 1.0, "DD-RSH-CAM": 1.0}, {"member": "I", "r²SCAN": 1.0, "HSE06": 1.0, "DD-RSH-CAM": 1.0}, {"member": "Ba", "r²SCAN": -1.0, "HSE06": -1.0, "DD-RSH-CAM": -1.0}, {"member": "La", "r²SCAN": -1.0, "HSE06": -1.0, "DD-RSH-CAM": -1.0}, {"member": "Ce", "r²SCAN": -1.0, "HSE06": -1.0, "DD-RSH-CAM": -1.0}, {"member": "Gd", "note": "Its 4f electrons are held in the core.", "r²SCAN": -1.0, "HSE06": -1.0, "DD-RSH-CAM": -1.0}, {"member": "Er", "note": "Its 4f electrons are held in the core.", "r²SCAN": -1.0, "HSE06": -1.0, "DD-RSH-CAM": -1.0}, {"member": "Hf", "note": "It was also given starting structures that our other runs suggested, which other members may have lacked.", "r²SCAN": 0.0, "HSE06": 0.0, "DD-RSH-CAM": 0.0}, {"member": "Ta", "r²SCAN": 0.0, "HSE06": 0.0, "DD-RSH-CAM": -1.0}, {"member": "W", "r²SCAN": 0.0, "HSE06": 0.0, "DD-RSH-CAM": 0.0}, {"member": "Re", "r²SCAN": -1.0, "HSE06": -1.0, "DD-RSH-CAM": -1.0}, {"member": "Ir", "r²SCAN": 0.0, "HSE06": 0.0, "DD-RSH-CAM": 0.0}, {"member": "Pt", "r²SCAN": 0.0, "HSE06": 0.0, "DD-RSH-CAM": 0.0}, {"member": "Au", "r²SCAN": 0.0, "HSE06": -1.0, "DD-RSH-CAM": -1.0}, {"member": "Pb", "r²SCAN": 0.0, "HSE06": 0.0, "DD-RSH-CAM": 0.0}, {"member": "Bi", "r²SCAN": 1.0, "HSE06": 1.0, "DD-RSH-CAM": 1.0}], "agreement": {"all methods": {"on_each_member's_sign": {"agree": 31, "disagree": 0, "too_close_to_tell": 23}, "on_each_pair's_order": {"agree": 720, "disagree": 9, "too_close_to_tell": 702}}, "DD-RSH-CAM against r²SCAN": {"on_each_member's_sign": {"agree": 31, "disagree": 0, "too_close_to_tell": 23}, "on_each_pair's_order": {"agree": 743, "disagree": 6, "too_close_to_tell": 682}, "mean_difference": -0.0741, "mean_absolute_difference_as_percent_of_the_mean_size": 23.5, "mean_absolute_difference_in_changes_between_members_as_percent_of_their_mean_size": 33.9}, "HSE06 against r²SCAN": {"on_each_member's_sign": {"agree": 31, "disagree": 0, "too_close_to_tell": 22}, "on_each_pair's_order": {"agree": 780, "disagree": 0, "too_close_to_tell": 598}, "mean_difference": -0.0566, "mean_absolute_difference_as_percent_of_the_mean_size": 15.2, "mean_absolute_difference_in_changes_between_members_as_percent_of_their_mean_size": 22.1}}}, {"quantity": "the distance from the guest to its nearest atom at that charge, in Å", "methods_and_checks": ["It is VASP's, in the first supercell, after a search in PBEsol, and wasn't checked against measurement. Each functional relaxes from the last one's structure, and stops once it's predicted to gain under 8 meV more (16 in r²SCAN, after its first step), so distances may be a few hundredths of an Å off its own minimum, or still the last one's."], "members": [{"member": "H", "r²SCAN": 1.53}, {"member": "Li", "r²SCAN": 2.51}, {"member": "Be", "r²SCAN": 2.18}, {"member": "B", "r²SCAN": 2.09}, {"member": "C", "r²SCAN": 2.03}, {"member": "N", "r²SCAN": 1.85}, {"member": "O", "r²SCAN": 1.7}, {"member": "F", "r²SCAN": 1.66}, {"member": "Na", "r²SCAN": 2.8}, {"member": "Mg", "r²SCAN": 2.46}, {"member": "Al", "r²SCAN": 2.4}, {"member": "P", "note": "It has no larger supercell.", "r²SCAN": 2.36}, {"member": "S", "r²SCAN": 2.4}, {"member": "K", "r²SCAN": 2.78}, {"member": "Ca", "r²SCAN": 2.76}, {"member": "Sc", "note": "It was also given starting structures that our other runs suggested, which other members may have lacked.", "r²SCAN": 2.53}, {"member": "V", "r²SCAN": 2.41}, {"member": "Cr", "r²SCAN": 2.4}, {"member": "Mn", "r²SCAN": 2.39}, {"member": "Fe", "r²SCAN": 2.25}, {"member": "Co"}, {"member": "Ni"}, {"member": "Cu", "r²SCAN": 2.23}, {"member": "Zn", "r²SCAN": 2.3}, {"member": "Ga", "r²SCAN": 2.37}, {"member": "As", "note": "It has no larger supercell.", "r²SCAN": 2.43}, {"member": "Se", "r²SCAN": 2.5}, {"member": "Br", "r²SCAN": 2.58}, {"member": "Sr", "r²SCAN": 2.81}, {"member": "Y", "r²SCAN": 2.73}, {"member": "Zr", "r²SCAN": 2.52}, {"member": "Nb", "r²SCAN": 2.47}, {"member": "Ru", "r²SCAN": 2.32}, {"member": "Rh", "r²SCAN": 2.31}, {"member": "Pd", "r²SCAN": 2.31}, {"member": "Ag", "r²SCAN": 2.38}, {"member": "Cd", "r²SCAN": 2.44}, {"member": "In", "r²SCAN": 2.5}, {"member": "Sn", "r²SCAN": 2.52}, {"member": "Sb", "r²SCAN": 2.56}, {"member": "I", "r²SCAN": 2.73}, {"member": "Ba", "r²SCAN": 3.05}, {"member": "La", "r²SCAN": 2.78}, {"member": "Ce", "r²SCAN": 2.76}, {"member": "Gd", "note": "Its 4f electrons are held in the core.", "r²SCAN": 2.73}, {"member": "Er", "note": "Its 4f electrons are held in the core.", "r²SCAN": 2.72}, {"member": "Hf", "note": "It was also given starting structures that our other runs suggested, which other members may have lacked.", "r²SCAN": 2.55}, {"member": "Ta", "r²SCAN": 2.48}, {"member": "W", "r²SCAN": 2.44}, {"member": "Re", "r²SCAN": 2.32}, {"member": "Ir", "r²SCAN": 2.31}, {"member": "Pt", "r²SCAN": 2.31}, {"member": "Au", "r²SCAN": 2.36}, {"member": "Pb", "r²SCAN": 2.57}, {"member": "Bi", "r²SCAN": 2.62}]}]}